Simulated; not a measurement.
{"formula": "MnRu5", "space_group": "P-62m", "property": "magnetic ordering temperature, exchange couplings and magnons", "method": {"name": "r²SCAN linear response, with a classical Monte Carlo", "program": "The DFT code and UppASD 6.0.2"}, "notes": ["The spins are turned slightly, with all the electrons free to relax, and the energy is mapped on E = −Σ J e·e over pairs of unit vectors, so a positive J favours parallel spins.", "The model leaves out anisotropy, which can hold a collinear order against a small gain.", "The Curie–Weiss temperature is much rougher than an ordering temperature, and can have the wrong sign where couplings compete.", "A coupling's neighbours are the number of such pairs that an atom of its first site has, on average.", "An element's sites are numbered as they come in the structure.", "The remaining notes are on the crystal's structure and ground state.", "A non-collinear magnetic order, of which none was calculated, may be lower.", "r²SCAN can give a metal moments that are too large, or that the real one lacks, and can choose the wrong order."], "caution": "Some of these results are doubtful; see the notes after them.", "values": {"neel_temperature_K": null, "mean_field_temperature_K": null, "curie_weiss_temperature_K": 138, "model_keeps_the_order": false, "magnon_bandwidth_meV": null, "mean_spins_by_hirshfeld_partitioning_μB": {"Mn": 3.0}, "chief_couplings": [{"pair": "Mn–Mn", "distance_Å": 4.28, "neighbours": 2, "spins": "parallel", "J_meV": 43.0}, {"pair": "Mn–Mn", "distance_Å": 4.66, "neighbours": 6, "spins": "67% opposed", "J_meV": -19.1}, {"pair": "Mn–Mn", "distance_Å": 6.33, "neighbours": 12, "spins": "67% opposed", "J_meV": 2.3}, {"pair": "Mn–Mn", "distance_Å": 8.07, "neighbours": 2, "spins": "parallel", "J_meV": 7.4}, {"pair": "Mn–Mn", "distance_Å": 8.07, "neighbours": 4, "spins": "opposed", "J_meV": -0.3}, {"pair": "Mn–Mn", "distance_Å": 8.56, "neighbours": 2, "spins": "parallel", "J_meV": 13.0}, {"pair": "Mn–Mn", "distance_Å": 9.13, "neighbours": 12, "spins": "67% opposed", "J_meV": -1.7}, {"pair": "Mn–Mn", "distance_Å": 12.84, "neighbours": 2, "spins": "parallel", "J_meV": 8.1}]}, "structure": {"cell": {"a": 4.657, "c": 4.282}, "sites": [["Mn", "1a", 0, 0, 0], ["Ru", "2c", "1/3", "2/3", 0], ["Ru", "3g", 0.3329, 0, 0.5]], "relaxed_in": "r²SCAN", "starting_structure": "a calculated one from the Alexandria database"}, "ground_state": {"method": "r²SCAN", "program": "dft", "energy_above_hull_meV_per_atom": 46, "magnetic_order": "antiferromagnetic"}, "notes_on_the_results": {"notes": ["In this calculation it is a metal. The moments on Ru1 (0.16 μB) and Ru2 (0.37 μB) count as induced, and not as spins. Induced moments are by Hirshfeld's partitioning. The spins of Mn are given the atoms' own moments, by Hirshfeld's partitioning, since the DFT code's figure for the moment that turns with each is much smaller, or of the other sign. The magnons depend on that choice, and are rough.", "All of one atom's couplings add up to: Mn +177 meV. In such a sum each counts as positive where it favours this order. The model fades them out between 12 and 24 Å, and each sum is of the faded ones, though the chief couplings are given whole. Pairs that the crystal's symmetry relates have different couplings in this order, which no Heisenberg model on a rigid lattice would give. The couplings are therefore averaged for all but the magnons, and then add up to: Mn +156 meV. In the model, parallel spins lie 60 meV per spin above this order, with the structure held.", "Cooled in UppASD, the model ends in a spiral or canted state, 4.9 meV per spin below this order. That gain is 5.9% of the cooled state's energy. In that state the Mn–Mn pairs at 4.66 Å that are parallel in this order have a mean cosine of +0.31, and the Mn–Mn pairs at 9.13 Å that are opposed in this order have a mean cosine of +0.31.", "In a classical Monte Carlo (UppASD) the cooled state orders at 337 K, against 639 K in mean field. Since that state isn't the collinear order that was calculated, neither of its temperatures is given as a value. Couplings from small turns may not hold so far from the calculated order, so they suggest only that turning some spins would lower it.", "The response is on a k-mesh of 576 points, with a smearing of 0.1 eV.", "A metal's distant couplings converge slowly. In our test on 142 metals of up to 16 atoms, by the force theorem, a k-mesh 1.5 times as fine, with the couplings faded out by 36 Å, changed the mean-field temperature by a median 1%. It changed those stiffnesses and magnon speeds that we would give as values by a median 3%, and one in ten by over 14%, and it reversed the order's stability against small turns in 9 of the metals.", "The remaining notes are on the crystal's structure and ground state.", "In its magnetic order, a distortion shifts atoms by up to 0.01 Å, which is averaged out in the structure that is given."]}, "run_times": {"this_property": ["r²SCAN single point (12 atoms, 100 k-points, spin-polarised, light settings): 12 s on 4 vCPUs (AMD EPYC).", "r²SCAN single point with exchange couplings (12 atoms, 576 k-points, spin-polarised): 16 min on 16 vCPUs (Intel Xeon).", "UppASD, classical Heisenberg Monte Carlo temperature scan with the model's ground state and spin waves (2 spins and 712 couplings per cell, supercells of some thousands of spins): 8.8 min on 2 vCPUs (AMD EPYC).", "Together these used 4.6 vCPU-hours."]}}